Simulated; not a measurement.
{"formula": "La2PdZn3", "space_group": "Pmm2", "property": "vacancy", "of": {"defect": "Pd vacancy", "charge": 0}, "method": {"name": "r²SCAN supercell, relaxed in a fixed cell", "program": "dft", "known_error": "In 25 pure metals the vacancy's energy was 0.3 eV from the measured one on average and up to 1.1 eV off; no alloy or metallic compound was checked, and of magnetic compounds only two oxides, whose O vacancies were 0.3 and 0.9 eV too high."}, "notes": ["It is in a supercell of 48 atoms that repeats every 11.0 Å.", "In the compound the chemical potential of Pd is at most its element's, and wherever it is lower, the vacancy costs less by as much."], "caution": "Some of these results are doubtful; see the notes after them.", "values": {"formation_energy_with_its_atom_put_in_its_element_eV": 2.1, "the_same_with_no_atom_moved_eV": 2.12, "element_as": "fcc Pd (space group Fm-3m, ferromagnetic in r²SCAN, unlike the real metal; the moments lower that metal by about 10 meV per Pd atom)", "change_of_net_moment_muB": 0.0}, "structure": {"cell": {"a": 3.861, "b": 4.508, "c": 7.834}, "sites": [["La", "1a", 0, 0, 0], ["La", "1b", 0, 0.5, 0.4742], ["Pd", "1c", 0.5, 0, 0.323], ["Zn", "1c", 0.5, 0, 0.6613], ["Zn", "1d", 0.5, 0.5, 0.1462], ["Zn", "1d", 0.5, 0.5, 0.8159]], "relaxed_in": "r²SCAN", "starting_structure": "a calculated one from the Alexandria database"}, "ground_state": {"method": "r²SCAN", "program": "dft", "energy_above_hull_meV_per_atom": 20, "magnetic_order": "none"}, "notes_on_the_results": {"notes": ["Relaxing moves the nearest atoms: 3 Zn by 0.01 Å outwards.", "A learned potential (PET-OMat) gave DFT its first guess. It finds the crystal itself ready to distort, which may be its own error, so it didn't look for other minima, and one may be lower."]}, "run_times": {"this_property": ["The learned potential PET-OMat, relaxations of a supercell with a vacancy (47 atoms, 1 defect position): 51 s on 16 vCPUs (Intel Xeon).", "r²SCAN relaxation in a fixed cell, 2 runs (16 k-points): 30 s (48 atoms, 3 steps) and 63 s (47 atoms, 4 steps) on 16 vCPUs (Intel Xeon).", "r²SCAN single point, 4 runs (47 atoms): from 44 s (16 k-points) to 4.1 min (128 k-points) on 16 vCPUs (Intel Xeon), summing to 8.2 min.", "r²SCAN single point, 2 runs (6 atoms): 16 s (128 k-points) and 66 s (1,024 k-points) on 4 vCPUs (Intel Xeon).", "Together these used 2.9 vCPU-hours.", "Its runs, timed or not, include those on the perfect crystal, but not any shared ones behind its element's energy."]}}